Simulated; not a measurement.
{"formula": "LaOS", "space_group": "Cmce", "property": "band gap", "method": {"name": "HSE06, without phonons or spin–orbit coupling, but for the values that name the coupling", "program": "dft", "known_error": "In our tests on 150 semiconductors to which it gave 1 to 4 eV, HSE06 missed the measured gap by 0.3 eV on average, and was up to about 1 eV too narrow in ionic ones."}, "notes": ["HSE06's band edges were sought on its k-mesh, at points where the ground state's bands lie at or near their edges, and where its own levels pointed to a narrower gap. So a place that symmetry doesn't fix is usually taken from those bands, and is only rough.", "Coordinates of k are in the reciprocal axes of the conventional cell."], "values": {"band_gap_eV": 2.5, "gap_type": "indirect", "valence_top_at": "zone-boundary point k = (1, 0, 0)", "conduction_bottom_at": "near k = (1, 0.25, 0.26)", "least_direct_gap_eV": 3.07, "least_direct_gap_at": "near k = (1, 0.19, 0.19)", "band_gap_with_spin_orbit_eV": 2.5}, "measured": ["The measured optical gap is 2.56 eV, the onset of absorption within the sulphur pairs, at an unstated temperature, by diffuse reflectance, on a powder, taken here to be of the form with space group Cmce (Sasaki et al., Nature Communications, 2021).", "A measured optical gap includes the effect of vibrations, which usually narrow it, by as much as 1 eV in the widest gaps. The exciton's binding lowers it too, and only some calculations include that. It can lie above a calculated one where the gap is indirect or forbidden, or where it is read from a Tauc plot, which depends on the kind of transition that is assumed.", "Measured: band gap 2.56 eV (powder, diffuse reflectance)."], "structure": {"cell": {"a": 13.27, "b": 5.95, "c": 5.945}, "sites": [["La", "8d", 0.1612, 0, 0], ["O", "8e", 0.25, 0.2442, 0.25], ["S", "8f", 0, 0.1247, 0.625]], "relaxed_in": "r²SCAN", "starting_structure": "a calculated one from the Materials Project"}, "ground_state": {"method": "r²SCAN", "program": "dft", "energy_above_hull_meV_per_atom": 0, "band_gap_eV": 1.83, "magnetic_order": "none"}, "notes_on_the_results": {"notes": ["Spin–orbit coupling doesn't change the gap in r²SCAN on this structure, and so is taken not to change HSE06's.", "The remaining notes are on the crystal's structure and ground state.", "The crystal's relaxation began in space group Pbcm with 24 atoms in the primitive cell, and ended within 0.03 Å of the higher symmetry of space group Cmce."]}, "run_times": {"this_property": ["HSE06 single point with band energies (12 atoms, 36 k-points, bands at 2 k-points): 16 s on 16 vCPUs (AMD EPYC).", "r²SCAN+SOC single point with band energies (12 atoms, 36 k-points, with a search for the band edges over many further k-points): 21 s on 16 vCPUs (AMD EPYC).", "Together these used 9.9 vCPU-minutes.", "Of these, the runs added for a study of the band edges with spin–orbit coupling (methods run: r²SCAN+SOC) used 5.6 vCPU-minutes.", "A calculation may also rest on runs that weren't added for it."]}}